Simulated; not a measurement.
{"formula": "Rb2FeSnCl6", "space_group": "Immm", "property": "magnetic ground state among collinear orders", "method": {"name": "r²SCAN+U+rVV10 (U = 2.5 eV on Fe)", "program": "dft", "known_error": "On oxides and halides with a U in our tests, it told rightly whether a magnet has a net moment or is an antiferromagnet in 158 of 184, missed measured ordered moments by 0.3 μB on average, and gave an order to 10 of 11 that really have none. Its competing phases and elements may have used any of our builds. Put on one zero, their energies agreed within 0.13 meV per atom in nine of ten, but about one magnetic run in fifty ended in another state."}, "notes": ["The moments are spins alone, and a site's is that within a sphere whose radius is about 0.4 of its atom's shortest bond.", "The values with spin–orbit coupling rest on a further run, with no atom moved and the spins started along c. All the others leave it out.", "In our tests on five chlorides and bromides, the gap in r²SCAN with a U was up to 1.5 eV too narrow.", "With a U, an order of the d orbitals can distort a crystal far more than it really does."], "caution": "Some of these results are doubtful; see the notes after them.", "values": {"magnetic_order": "antiferromagnetic", "kind_of_order_is_decided_in_this_method": true, "net_moment_μB_per_formula_unit": 0.0, "site_moments_μB": {"Fe": [3.57, -3.57]}, "with_spin_orbit": {"sizes_of_spin_moments_μB": {"Fe": 3.57}}, "without_it_on_the_same_k_points": {"sizes_of_spin_moments_μB": {"Fe": 3.57}}, "list_of_orders": [{"order": "the ground state's order (spins opposed in none of the Fe–Fe pairs at 7.34 Å, half at 7.39 Å and all at 7.40 Å)", "energy_meV_per_magnetic_atom": -11.8}, {"order": "spins opposed in all of the Fe–Fe pairs at 7.34 Å, half at 7.39 Å and none at 7.40 Å", "energy_meV_per_magnetic_atom": -11.6}, {"order": "spins opposed in all of the Fe–Fe pairs at 7.34 Å, half at 7.39 Å and all at 7.40 Å", "energy_meV_per_magnetic_atom": -3.5}, {"order": "spins opposed in none of the Fe–Fe pairs at 7.34 Å, all at 7.39 Å and none at 7.40 Å", "energy_meV_per_magnetic_atom": -2.5}, {"order": "parallel spins", "energy_meV_per_magnetic_atom": 0}]}, "structure": {"cell": {"a": 7.336, "b": 7.4, "c": 10.467}, "sites": [["Rb", "4i", 0, 0, 0.2486], ["Fe", "2b", 0, 0.5, 0.5], ["Sn", "2d", 0.5, 0, 0.5], ["Cl", "4j", 0.5, 0, 0.2373], ["Cl", "8n", 0.2645, 0.2359, 0]], "relaxed_in": "r²SCAN+U+rVV10 (U = 2.5 eV on Fe)", "starting_structure": "a calculated one from the Alexandria database"}, "ground_state": {"method": "r²SCAN+U+rVV10", "program": "dft", "energy_above_hull_meV_per_atom": 43}, "notes_on_the_results": {"notes": ["By their coarse meshes of k-points, the list's energies can be several meV off.", "The crystal's structure is within 0.1 Å of space group Fm-3m.", "The crystal's relaxation began in space group Fm-3m with 10 atoms in the primitive cell, and didn't keep that symmetry.", "Spins are parallel out to 7.34 Å, and opposed in half of the Fe–Fe pairs at 7.38 Å and in all at 7.40 Å. The spins form alternating (0 1 −1) layers, 6.0 Å apart. In the usual cubic axes of the undistorted crystal, they are (111) layers. With its spins parallel, the net moment is 4.00 μB per formula unit, which counts the spin outside the spheres too.", "This is the lowest state found from six collinear starts. The list's distances and energies, per Fe, are from rougher runs with fewer k-points, on the structure relaxed from parallel spins. With the two compared states relaxed and with the full k-points, this state lies 11.8 meV per Fe below parallel spins. The list leaves out the state without moments, which lies at +2100.", "The electrons with a U may settle in several states, and this is the lowest that a search found in this cell. The orbitals with a U have less symmetry than the starting structure, and the atoms were free to follow. A run that starts from free atoms' orbitals, with high parallel spins, ends instead in a metal. That lies 113 meV per atom above the lowest state that a search of the orbitals finds, with both on a starting guess that a learned potential had relaxed and DFT hadn't."]}}